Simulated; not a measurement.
{"film": "organosilicate glass (SiCOH) with one methyl group to three Si", "guest": "Nb", "charge": "+1", "method": "Plane-wave PAW DFT in our DFT code, at Γ, in fixed periodic cells with one added atom of the guest. Many starts were proposed by a learned potential, and r²SCAN found every structure here, with a cutoff of 330 eV, coarse grids and a held total spin. Energies are single points at those structures, with a free spin and the program's search for lower electronic states, in r²SCAN, r²SCAN+rVV10 and PBEsol at 570 eV, and in HSE06 and DD-PBE0 at 510 eV. (The cutoffs are smooth, and the program's warnings quote their upper ends, 10% higher.) Another method may prefer another site, spin or path than r²SCAN's. DD-PBE0 is PBE0 with 1/ε∞ of exact exchange, here 0.48. A full shell with a wide gap was tested for a magnetic state only in r²SCAN. There is no spin–orbit coupling, and no thermal or zero-point term. A cell's highest filled and lowest empty Kohn–Sham levels are given where they lie at the guest, shifted for its images, which can put them outside the gap.", "cells": "The film is modelled by 5 periodic cells, with no surface, which were chosen from 12 for a low energy and a wide gap. Each was built from chosen groups, with no dangling bond, by Wooten, Winer and Weaire's bond switching on our own rough springs, at a chosen 1.72 g/cm³, so its chemistry is assumed, and a deposited film has more defects. The learned potential PET-MAD-S 1.6 then relaxed each, with or without a brief anneal, and kept whichever of 60 or more local disturbances lowered it, and r²SCAN+rVV10 relaxed it to zero stress. This record uses 3 of them.", "check_against_measurements": "This film and charge haven't been checked. In the method's main check, which it missed, singly charged ions' barriers in SiO₂ and As₂Se₃ were about a quarter too low. Six looser comparisons were from 56% too low to 31% too high, and four disputed or doubtful measurements were missed by factors of 2 to 9.", "known_errors": "Cells' barriers scatter by a median 21% of their mean. A missed chain leaves a barrier too high, and a missed site too low. Searched twice as hard from another seed, 11 barriers under 2.8 eV moved by a mean of 7% (37% at worst). Higher ones are usually too high: 11 moved by a mean of 12% (39% at worst), mostly downwards. The RPA, at r²SCAN's structures, differed from 113 full shells' barriers by a mean of 4%, and VASP's r²SCAN from 14 barriers by 1%. In cells four times as large, 9 barriers at charge +1 moved by a mean of 1.4%, and 3 other saddles weren't found again. Real films have rarer and deeper traps, and other defects, than a few small cells do.", "film_alone": {"atoms_in_a_cell": {"Si": 30, "C": 10, "O": 55, "H": 30}, "density_g_per_cm3": 1.79, "r²SCAN_permittivity_at_Γ_as_a_median_of_three_cells": {"static": 3.27, "optical": 2.07}, "gap_at_Γ_eV": {"r²SCAN": 6.36, "r²SCAN+rVV10": 6.22, "PBEsol": 5.68, "HSE06": 7.25, "DD-PBE0": 10.12}}, "definitions": "A cell's barrier is the highest top on the lowest chain of hops found that takes the guest from its lowest site to a site at least 10 Å away, and counts from the lowest site. The search, in r²SCAN, pulled the guest from the low sites in many directions, ran elastic bands between some of them, converged the saddles that mattered, and relaxed to both sides of each. The other methods were run only at the first site and r²SCAN's one or two highest tops, so they can miss their own highest. It's that atom's own barrier, with no field and no other defect. The charge is the whole cell's, and the barrier has no correction for its images. The film's strain energy is that of its atoms as they stand, with the guest taken away, over the untouched film. Its lasting change compares the last site with the first, each emptied and relaxed. Two of the film's atoms count as bonded up to 0.33 Å over their covalent radii's sum, unless both are Si, Ge, B or P and they share two or more N, O or C neighbours. A bond is listed as broken or made only if their distance also changes by over 0.5 Å, and a metal's contacts with metals, Si or Ge aren't listed.", "this_charge's_mean_energy_over_the_stablest_at_mid-gap_eV": {"r²SCAN": 0.0, "HSE06": 0.0}, "mean_barrier_eV": {"r²SCAN": 1.93, "r²SCAN+rVV10": 1.96, "PBEsol": 1.91, "HSE06": 1.88, "DD-PBE0": 1.87}, "methods_spread_percent_of_r²SCAN's": 5, "methods_agree_on_the_cells'_order": false, "rates": {"about": "log₁₀ of the rate a second of such a move, from each method's mean barrier, with an assumed prefactor of 10¹³ a second, no field, and the film and the charge unchanged. An error of 0.2 eV is 1.5 powers of ten at 400 °C.", "100 °C": {"r²SCAN": -13.1, "r²SCAN+rVV10": -13.5, "PBEsol": -12.8, "HSE06": -12.4, "DD-PBE0": -12.3, "r²SCAN's_slowest_and_fastest_cells": [-15.1, -10.3]}, "400 °C": {"r²SCAN": -1.4, "r²SCAN+rVV10": -1.7, "PBEsol": -1.3, "HSE06": -1.1, "DD-PBE0": -1.0, "r²SCAN's_slowest_and_fastest_cells": [-2.6, 0.1]}}, "by_cell": {"cell 1": {"search": "11 paths that a learned potential proposed, 420 pulls (17 of them drawing together atoms of the film that had lost a bond) and 11 bands met 257 sites and 46 converged saddles, in 18,615 force calls, of which the last 4,120 gained little or nothing.", "barrier_eV": {"r²SCAN": 2.08, "r²SCAN+rVV10": 2.08, "PBEsol": 2.11, "HSE06": 2.07, "DD-PBE0": 1.94}, "r²SCAN": {"lowest_site": {"film's_bonds_changed": {"broken": {"Si–O": 1}}, "neighbours_Å": "O 1.92, O 2.23, O 2.29, O 2.40, Si 2.50", "guest's_Bader_charge_e": 1.58, "cell's_moment_μB": 2.0, "guest's_Hirshfeld_moment_μB": 1.69, "highest_filled_level": {"over_the_film's_valence_edge_eV": 2.46, "share_on_the_guest": 0.71}, "lowest_empty_level": {"over_the_film's_valence_edge_eV": 3.67, "share_on_the_guest": 0.68}, "film's_strain_energy_eV": 6.31, "atoms_within_3.6_Å_of_the_guest_xyz": "O 0.53 1.48 1.10; O 1.08 -1.96 -0.01; O -1.84 1.21 -0.64; O -1.01 -0.50 -2.12; Si 0.20 -1.98 1.52; Si -1.74 0.99 -2.28; O -2.47 1.10 1.81; Si 1.38 -2.80 -1.39; H 0.37 2.19 -2.62; Si -2.80 1.95 0.50; Si 0.59 2.28 2.52; O 1.34 -1.93 2.69"}, "highest_top": {"distance_from_the_lowest_site_Å": 6.9, "film's_bonds_changed_since_then": {"made": {"Si–O": 1}}, "neighbours_Å": "H 1.91, H 1.93, C 2.07, H 2.23, O 2.25, O 2.69", "guest's_Bader_charge_e": 1.17, "cell's_moment_μB": 2.0, "guest's_Hirshfeld_moment_μB": 1.71, "highest_filled_level": {"over_the_film's_valence_edge_eV": 1.9, "share_on_the_guest": 0.47}, "lowest_empty_level": {"over_the_film's_valence_edge_eV": 3.39, "share_on_the_guest": 0.65}, "film's_strain_energy_eV": 1.96, "atoms_within_3.6_Å_of_the_guest_xyz": "H 1.73 0.76 0.24; H 1.15 -1.50 0.39; C 1.97 -0.52 0.39; H -0.02 -0.79 2.09; O 0.03 -0.49 -2.19; O -2.34 -0.25 -1.29; H -0.59 0.87 2.60; H 2.40 -0.57 1.40; C -0.10 -0.06 2.92; Si -1.47 -1.18 -2.34; H 0.90 0.16 3.28; Si 3.26 -0.93 -0.91; O -1.39 -2.70 -1.81; O 2.63 -0.56 -2.35"}, "hops": [{"top_eV": 1.31, "top_is": "the highest point of a pull or a band, as no saddle converged", "neighbours_at_the_top_Å": "H 2.00, O 2.18, O 2.28, O 2.41", "next_site_eV": 0.57, "neighbours_there_Å": "H 1.77, C 2.16, O 2.30, O 2.36, O 2.56, O 2.83", "guest_moves_Å": 1.2, "film's_largest_move_Å": 5.5, "lesser_sites_passed": 1}, {"top_eV": 1.29, "neighbours_at_the_top_Å": "H 2.24, O 2.34, O 2.45", "next_site_eV": 0.6, "neighbours_there_Å": "H 2.18, O 2.30, O 2.32, O 2.41", "guest_moves_Å": 1.9, "film's_largest_move_Å": 3.1}, {"top_eV": 1.8, "neighbours_at_the_top_Å": "H 1.82, O 2.30, O 2.34, O 2.39", "next_site_eV": 0.64, "neighbours_there_Å": "H 1.73, C 2.16, O 2.33, O 2.37, O 2.50", "guest_moves_Å": 1.1, "film's_largest_move_Å": 3.2, "lesser_sites_passed": 1}, {"top_eV": 1.71, "neighbours_at_the_top_Å": "H 1.73, C 2.08, H 2.13, H 2.47, O 2.69", "next_site_eV": 0.8, "neighbours_there_Å": "H 1.72, C 2.14, H 2.33, O 2.34, O 2.35, H 2.36", "guest_moves_Å": 3.5, "film's_largest_move_Å": 3.1, "lesser_sites_passed": 1}, {"top_eV": 2.08, "neighbours_at_the_top_Å": "H 1.91, H 1.93, C 2.07, H 2.23, O 2.25, O 2.69", "next_site_eV": 0.66, "neighbours_there_Å": "H 1.77, C 2.14, O 2.19, O 2.29, H 2.31", "guest_moves_Å": 2.2, "film's_largest_move_Å": 3.0, "lesser_sites_passed": 3}, {"top_eV": 1.8, "neighbours_at_the_top_Å": "H 1.76, C 2.25, O 2.28, O 2.43, H 2.46, O 2.68", "next_site_eV": 1.77, "neighbours_there_Å": "H 1.76, O 2.24, C 2.27, O 2.31, O 2.73", "guest_moves_Å": 4.4, "film's_largest_move_Å": 4.5, "lesser_sites_passed": 4}], "film's_bonds_changed_at_the_end": {"broken": {"C–H": 1}, "made": {"Si–O": 1}}, "lasting_change_in_the_film_eV": 0.0}}, "cell 2": {"search": "8 paths that a learned potential proposed, 322 pulls (10 of them drawing together atoms of the film that had lost a bond) and 13 bands met 225 sites and 51 converged saddles, in 14,937 force calls, of which the last 4,832 gained little or nothing.", "barrier_eV": {"r²SCAN": 1.99, "r²SCAN+rVV10": 2.1, "PBEsol": 1.95, "HSE06": 1.85, "DD-PBE0": 1.99}, "r²SCAN": {"lowest_site": {"film's_bonds_changed": {"broken": {"C–H": 1}}, "neighbours_Å": "H 1.77, C 2.23, O 2.25, O 2.26, O 2.36, O 2.39, O 2.53", "guest's_Bader_charge_e": 1.74, "cell's_moment_μB": 2.0, "guest's_Hirshfeld_moment_μB": 1.65, "highest_filled_level": {"over_the_film's_valence_edge_eV": 2.36, "share_on_the_guest": 0.71}, "lowest_empty_level": {"over_the_film's_valence_edge_eV": 4.79, "share_on_the_guest": 0.64}, "film's_strain_energy_eV": 6.01, "atoms_within_3.6_Å_of_the_guest_xyz": "H -1.58 0.36 -0.70; C 0.95 -2.02 -0.10; O -0.01 -0.65 -2.16; O -1.62 -0.01 1.57; O 1.29 0.27 1.96; O 2.28 0.67 -0.27; O -0.81 2.27 0.78; H 2.02 -1.89 0.08; H 0.55 -2.77 0.58; Si 0.46 -2.23 -1.81; Si -2.19 1.53 1.27; Si 2.40 1.27 1.26; Si -0.70 0.19 -3.42; O 1.77 2.75 1.25; Si -1.77 -1.03 2.88; O -1.01 1.70 -2.95"}, "highest_top": {"distance_from_the_lowest_site_Å": 8.6, "film's_bonds_changed_since_then": {"broken": {"C–H": 1}, "made": {"C–H": 1}}, "neighbours_Å": "H 1.73, H 2.02, H 2.10, C 2.13, H 2.28, H 2.47", "guest's_Bader_charge_e": 1.56, "cell's_moment_μB": 2.0, "guest's_Hirshfeld_moment_μB": 1.68, "highest_filled_level": {"over_the_film's_valence_edge_eV": 1.34, "share_on_the_guest": 0.65}, "lowest_empty_level": {"over_the_film's_valence_edge_eV": 2.59, "share_on_the_guest": 0.62}, "film's_strain_energy_eV": 5.68, "atoms_within_3.6_Å_of_the_guest_xyz": "H 0.94 0.99 -1.06; H 1.85 -0.48 -0.65; H -1.11 0.76 -1.62; C 0.15 1.36 1.63; H 1.61 -1.17 1.10; C 2.03 -1.31 0.09; H -0.84 1.83 1.41; H -0.76 -0.97 -2.14; C -1.54 -0.21 -1.98; H -0.01 0.77 2.56; H 1.76 -2.30 -0.28; O -2.69 -1.81 0.07; Si -3.10 -0.89 -1.20; H -1.79 0.12 -2.99"}, "hops": [{"top_eV": 1.44, "top_is": "the highest point of a pull or a band, as no saddle converged", "neighbours_at_the_top_Å": "H 1.74, C 2.04, O 2.15, O 2.67", "next_site_eV": 0.96, "neighbours_there_Å": "H 1.74, C 2.13, O 2.28, H 2.32, O 2.33, O 2.79", "guest_moves_Å": 2.8, "film's_largest_move_Å": 3.5, "lesser_sites_passed": 2}, {"top_eV": 1.5, "neighbours_at_the_top_Å": "H 1.74, C 2.10, O 2.20, O 2.62, O 2.84, O 2.84", "next_site_eV": 0.71, "neighbours_there_Å": "H 1.76, C 2.14, O 2.25, O 2.28, O 2.72", "guest_moves_Å": 2.1, "film's_largest_move_Å": 3.9, "lesser_sites_passed": 1}, {"top_eV": 0.89, "top_is": "the highest point of a pull or a band, as no saddle converged", "neighbours_at_the_top_Å": "H 1.75, C 2.14, O 2.29, O 2.41, O 2.72", "next_site_eV": 0.6, "neighbours_there_Å": "H 1.76, O 2.15, C 2.22, O 2.24, O 2.65, O 2.80", "guest_moves_Å": 1.6, "film's_largest_move_Å": 2.8}, {"top_eV": 1.49, "neighbours_at_the_top_Å": "O 2.19, O 2.38, H 2.46, O 2.52, O 2.87", "next_site_eV": 0.93, "neighbours_there_Å": "H 1.72, C 2.17, H 2.19, O 2.24, O 2.36, O 2.57", "guest_moves_Å": 2.7, "film's_largest_move_Å": 5.1, "lesser_sites_passed": 6}, {"top_eV": 1.99, "top_is": "the highest point of a pull or a band, as no saddle converged", "neighbours_at_the_top_Å": "H 1.73, H 2.02, H 2.10, C 2.13, H 2.28, H 2.47", "next_site_eV": 0.97, "neighbours_there_Å": "H 1.75, H 2.10, C 2.16, O 2.27, O 2.32, O 2.57", "guest_moves_Å": 2.9, "film's_largest_move_Å": 1.5, "lesser_sites_passed": 3}, {"top_eV": 1.47, "neighbours_at_the_top_Å": "H 1.75, O 2.21, C 2.23, O 2.25, O 2.36, O 2.44, O 2.73", "next_site_eV": 1.31, "neighbours_there_Å": "H 1.77, O 2.21, O 2.22, C 2.24, O 2.26, O 2.31, O 2.46", "guest_moves_Å": 1.0, "film's_largest_move_Å": 1.0, "lesser_sites_passed": 1}], "film's_bonds_changed_at_the_end": {"broken": {"C–H": 1}, "made": {"C–H": 1}}, "lasting_change_in_the_film_eV": 0.0}}, "cell 3": {"search": "9 paths that a learned potential proposed, 187 pulls (12 of them drawing together atoms of the film that had lost a bond) and 14 bands met 140 sites and 39 converged saddles, in 9,291 force calls, of which the last 4,249 gained little or nothing.", "barrier_eV": {"r²SCAN": 1.72, "r²SCAN+rVV10": 1.69, "PBEsol": 1.65, "HSE06": 1.72, "DD-PBE0": 1.68}, "r²SCAN": {"lowest_site": {"film's_bonds_changed": {"broken": {"C–H": 1}}, "neighbours_Å": "H 1.74, O 2.16, C 2.27, O 2.37, O 2.38, O 2.46, O 2.77", "guest's_Bader_charge_e": 1.7, "cell's_moment_μB": 2.0, "guest's_Hirshfeld_moment_μB": 1.65, "highest_filled_level": {"over_the_film's_valence_edge_eV": 2.44, "share_on_the_guest": 0.7}, "lowest_empty_level": {"over_the_film's_valence_edge_eV": 4.04, "share_on_the_guest": 0.69}, "film's_strain_energy_eV": 5.95, "atoms_within_3.6_Å_of_the_guest_xyz": "H -1.64 -0.33 0.48; O -0.26 1.93 0.93; C 0.24 -0.31 2.24; O -0.80 -1.42 -1.72; O 1.82 -1.40 -0.64; O 0.16 0.80 -2.32; O 2.34 1.09 -1.02; Si -0.42 1.34 2.53; H -0.39 -1.10 2.65; H 1.27 -0.44 2.59; Si -0.23 -0.63 -3.04; Si 1.34 1.96 -2.03; Si 3.03 -0.39 -1.13; H -2.67 1.89 -0.06; O 0.76 3.15 -1.09; Si -1.10 -3.00 -1.29; Si 0.32 3.43 0.45; Si 1.75 -3.05 -0.25; H 0.85 -2.81 2.01"}, "highest_top": {"distance_from_the_lowest_site_Å": 9.0, "film's_bonds_changed_since_then": {"made": {"C–H": 1}}, "neighbours_Å": "H 1.84, H 2.17, H 2.27, O 2.35, O 2.38, O 2.41", "guest's_Bader_charge_e": 1.17, "cell's_moment_μB": 2.0, "guest's_Hirshfeld_moment_μB": 1.7, "highest_filled_level": {"over_the_film's_valence_edge_eV": 3.43, "share_on_the_guest": 0.48}, "lowest_empty_level": {"over_the_film's_valence_edge_eV": 4.57, "share_on_the_guest": 0.55}, "film's_strain_energy_eV": 1.48, "atoms_within_3.6_Å_of_the_guest_xyz": "H 1.37 -0.82 0.92; H 0.38 1.03 1.88; H 0.21 2.21 0.47; O -0.37 -1.49 -1.77; O -1.79 -0.53 1.47; O 1.05 0.55 -2.10; C 2.26 -1.17 0.07; C 0.24 2.10 1.57; H 2.03 -1.65 -0.88; O -0.51 -2.71 1.27; Si 0.40 -0.67 -3.00; H 2.59 -1.99 0.72; Si 2.09 1.81 -1.92; H 1.17 2.58 1.87; Si -1.71 -2.06 2.10; O 1.20 3.03 -1.35; Si -1.23 -2.89 -1.62; O 3.20 1.38 -0.84; Si 3.58 0.10 0.07"}, "hops": [{"top_eV": 1.26, "neighbours_at_the_top_Å": "H 1.74, C 2.20, O 2.26, O 2.42, O 2.46, O 2.74", "next_site_eV": 0.4, "neighbours_there_Å": "H 1.75, C 2.18, O 2.20, O 2.28, O 2.49", "guest_moves_Å": 2.5, "film's_largest_move_Å": 4.4, "lesser_sites_passed": 3}, {"top_eV": 1.06, "top_is": "the highest point of a pull or a band, as no saddle converged", "neighbours_at_the_top_Å": "H 1.75, C 2.15, O 2.25, O 2.58, O 2.76, O 2.89", "next_site_eV": 0.1, "neighbours_there_Å": "H 1.74, C 2.24, O 2.29, O 2.33, O 2.39, O 2.48", "guest_moves_Å": 3.0, "film's_largest_move_Å": 2.3, "lesser_sites_passed": 1}, {"top_eV": 1.25, "neighbours_at_the_top_Å": "H 1.90, O 2.33, O 2.37, O 2.40, O 2.44", "next_site_eV": 0.18, "neighbours_there_Å": "O 2.32, O 2.35, O 2.35, O 2.40", "guest_moves_Å": 0.2, "film's_largest_move_Å": 3.5}, {"top_eV": 0.96, "neighbours_at_the_top_Å": "O 2.24, O 2.28, O 2.72", "next_site_eV": 0.75, "neighbours_there_Å": "O 2.34, O 2.35, O 2.48, O 2.59, O 2.66", "guest_moves_Å": 2.2, "film's_largest_move_Å": 2.2, "lesser_sites_passed": 1}, {"top_eV": 1.27, "neighbours_at_the_top_Å": "O 2.24, O 2.35, O 2.82, O 2.83, O 2.85", "next_site_eV": 0.47, "neighbours_there_Å": "H 2.13, O 2.30, O 2.32, O 2.38, H 2.45", "guest_moves_Å": 4.0, "film's_largest_move_Å": 0.4, "lesser_sites_passed": 5}, {"top_eV": 1.72, "neighbours_at_the_top_Å": "H 1.84, H 2.17, H 2.27, O 2.35, O 2.38, O 2.41", "next_site_eV": 0.48, "neighbours_there_Å": "H 1.75, C 2.21, H 2.22, O 2.32, H 2.37, O 2.39", "guest_moves_Å": 1.6, "film's_largest_move_Å": 3.2, "lesser_sites_passed": 1}], "film's_bonds_changed_at_the_end": {"broken": {"C–H": 1}, "made": {"C–H": 1}}, "lasting_change_in_the_film_eV": 0.0}}}, "doubts": ["Some of these results are doubtful; see the notes after them."], "notes_on_the_results": {"doubts": ["In the single step over the highest top in cell 1, one of the film's atoms moves 2.4 Å, and the guest only 0.2 Å. That may be what frees the guest, or a lower chain may avoid it.", "The highest top in cell 2 is the highest point of a pull or a band, as no saddle converged, so it's rough.", "At the highest top in cell 3, the state in DD-PBE0 has a moment of about 4 μB, but the structure was found with 2.", "At the highest top in cell 3, the program questions the state or energy in DD-PBE0 (changed_orbitals)."]}, "run_times": ["further relaxations at one charge, in r²SCAN at the searches' cutoff, in our DFT code, 3 runs (126 atoms): 190 to 219 s each on one H100.", "a stretch of the search for hops, in r²SCAN at the searches' cutoff, in our DFT code, 6 runs (126 atoms): 795 to 3,625 s each on one H100.", "searches for saddles and their ends with a learned potential, and not DFT, 6 runs (126 atoms): 358 to 837 s each on one shared H100.", "saddles from proposed paths, in r²SCAN at the searches' cutoff, in our DFT code, 3 runs (126 atoms): 535 to 1,010 s each on one H100.", "bands that could complete a lower chain, in r²SCAN at the searches' cutoff, in our DFT code, 3 runs (126 atoms): 190 to 258 s each on one H100.", "single points in r²SCAN, with the search for lower states, in our DFT code, 9 runs (125 to 126 atoms): 258 to 965 s each on 8 vCPUs (AMD EPYC 9755).", "single points in r²SCAN, then r²SCAN+rVV10, then PBEsol, with the search for lower states, in our DFT code, 6 runs (126 atoms): 310 to 618 s each on 8 vCPUs (AMD EPYC 9755).", "single points in HSE06, then DD-PBE0, with the search for lower states, in our DFT code, 6 runs (126 atoms): 38 to 64 s each on one H100.", "relaxations of the film with the guest taken out, in r²SCAN at the searches' cutoff, in our DFT code, 3 runs (125 atoms): 365 to 460 s each on 4 vCPUs (AMD EPYC 9755)."]}